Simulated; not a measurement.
{"formula": "Cs2U3ReO12", "space_group": "R-3m", "property": "band gap", "method": {"name": "HSE06, without phonons or spin–orbit coupling", "program": "dft", "known_error": "We have no test on such magnets, and in our tests on four magnetic dioxides of actinides HSE06 missed the measured gap by 0.3 eV on average."}, "notes": ["Whether the gap is direct is judged in the zone of the magnetic cell, which is twice as large as the crystal's primitive cell and folds its bands.", "Spin–orbit coupling, which is left out, splits a partly filled f shell, and may change this gap markedly.", "The remaining notes are on the crystal's structure and ground state.", "The ground state's moments on uranium are the spins alone, without the orbital moments that spin–orbit coupling brings. The real moments on uranium, and their order, may be quite different, or they may vanish.", "r²SCAN+U can choose the wrong magnetic order, or give one to a crystal that really has none."], "caution": "The crystal's structure or ground state is in some doubt; see the notes after the results.", "values": {"band_gap_eV": 2.35, "gap_type": "direct", "least_direct_gap_eV": 2.35, "band_gap_with_spin_orbit_eV": null, "sizes_of_the_largest_moments_within_atomic_spheres_μB": {"U": 0.89}}, "structure": {"cell": {"a": 7.87, "c": 18.891}, "sites": [["Cs", "6c", 0, 0, 0.3766], ["U", "9d", 0.5, 0, 0.5], ["Re", "3a", 0, 0, 0], ["O", "18h", 0.1127, 0.8873, 0.9439], ["O", "18h", 0.1281, 0.8719, 0.1928]], "relaxed_in": "r²SCAN+U (U = 1 eV on uranium)", "starting_structure": "a calculated one from the Alexandria database"}, "ground_state": {"method": "r²SCAN+U", "program": "dft", "energy_above_hull_meV_per_atom": 40, "band_gap_eV": 1.26, "band_gap_with_spin_orbit_eV": 1.0, "magnetic_order": "antiferromagnetic", "kind_of_order_is_decided_in_this_method": false}, "notes_on_the_results": {"notes": ["HSE06 with spin–orbit coupling isn't set up here for magnets. The change that the coupling makes in r²SCAN+U would leave a gap of 2.09 eV, but what it does to this partly filled shell there needn't hold in HSE06.", "The remaining notes are on the crystal's structure and ground state.", "The magnetic order is undecided, since the lowest states are too close to rank with confidence.", "The gap depends on the order: in r²SCAN+U and on the same k-points, another state, with a net moment of 1.0 μB per formula unit, has a gap that is 0.05 eV narrower.", "The ground state's band edges weren't searched for again with spin–orbit coupling, so its gap with that may be too wide."]}, "run_times": {"this_property": ["HSE06 single point with band energies, with its SCF unconverged (36 atoms, 15 k-points, bands at 8 k-points, spin-polarised): 4.1 min on 32 vCPUs (Intel Xeon).", "HSE06 single point with band energies, 2 runs (36 atoms, 15 k-points, bands at 8 k-points, spin-polarised): 25 to 28 min each on 32 vCPUs (Intel Xeon).", "PBEsol+U single point, 2 runs (36 atoms, 4 k-points, spin-polarised): 56 to 82 s each on 4 vCPUs (Intel Xeon).", "PBEsol+U search for the lowest filling of the orbitals (36 atoms, 4 k-points, spin-polarised, light settings): 2.8 min on 4 vCPUs (Intel Xeon).", "Together these used 31 vCPU-hours."]}}